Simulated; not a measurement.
{"formula": "Na2CdHfO4", "space_group": "P2/m", "property": "orbital make-up of the electronic states", "method": {"name": "r²SCAN, with Löwdin's projections of the states", "program": "our DFT code", "known_error": "In our tests on 61 crystals, our DFT code and VASP agreed within 0.05 eV on a centre and 1 point on a share nine times in ten, but another choice of orbitals often changes a share by 10 to 60% of itself, and typically moves a centre by 0.1 eV, or by 0.3 for an early metal's d and 0.7 for a metal's p."}, "notes": ["Our DFT code projects the states on free atoms' orbitals, made orthogonal by Löwdin's method, and our own script averages over energy, so counts and shares are approximate.", "A shell's centre is the mean energy of the middle 80% of its filled states, over all its element's atoms, and its marks are the means around their 10% and 90% points. Its count includes its share of the bonds, so a formally empty shell has one too.", "What a shell has below the lowest energy that is counted, as in the 2s bands of N, O and F, is left out, so its count can be short.", "In our tests against measurement (in arXiv:1505.05245 and arXiv:2007.11150), r²SCAN put the d states of Zn and Cd 1.6 to 3.2 eV too high.", "Energies are from the valence-band top, and states are counted down to −12 eV, or −17 for Cd 4d. A shell may have gaps between its marks, so its centre is a mean and needn't be a level. Weight in a distant band can pull a mark far out, and the centre too.", "The shares of the highest filled and the lowest empty state are means over any states that are degenerate with them. Those within 0.3 eV can differ, since a flatter band nearby can outweigh that state.", "These states are calculated without spin–orbit coupling, which would split Hf 5d.", "The remaining notes are on the crystal's structure and ground state.", "The gap in r²SCAN is typically 20 to 30% too narrow, by our tests."], "caution": "Some of these results are doubtful; see the notes after them.", "structure": {"cell": {"a": 5.754, "b": 3.225, "c": 5.801, "beta": 110.26}, "sites": [["Na", "1a", 0, 0, 0], ["Na", "1e", 0.5, 0.5, 0], ["Cd", "1f", 0, 0.5, 0.5], ["Hf", "1g", 0.5, 0, 0.5], ["O", "2m", 0.2704, 0, 0.7105], ["O", "2n", 0.2911, 0.5, 0.2847]], "relaxed_in": "r²SCAN", "starting_structure": "a calculated one from the Alexandria database"}, "values": {"filled_shells": {"Cd 4d": {"electrons_per_atom": 9.9, "centre_eV": -6.72, "lower_mark_eV": -7.0, "upper_mark_eV": -5.1}, "Hf 5d": {"electrons_per_atom": 1.8, "centre_eV": -3.52, "lower_mark_eV": -4.8, "upper_mark_eV": -1.9}, "O 2p": {"electrons_per_atom": 5.2, "centre_eV": -2.3, "lower_mark_eV": -4.3, "upper_mark_eV": -0.7}}, "shares_within_0.3_eV_of_the_valence_band_top_percent": {"O 2p": 87, "Cd 4d": 9, "Hf 5d": 2, "the rest": 2}, "shares_within_0.3_eV_of_the_conduction_band_bottom_percent": {"O 2p": 10, "Hf 5d": 2, "the rest": 88}, "shares_of_the_highest_filled_state_percent": {"O 2p": 90, "Cd 4d": 9, "the rest": 1}, "shares_of_the_lowest_empty_state_percent": {"O 2p": 6, "Hf 5d": 2, "the rest": 91}}, "ground_state": {"method": "r²SCAN", "program": "our DFT code", "energy_above_hull_meV_per_atom": 52, "magnetic_order": "none"}, "notes_on_the_results": {"notes": ["The rest of the states lies in shells that aren't named, such as most elements' outer s, or in no orbital, as between the atoms. At the conduction-band bottom it is so large that the named shells are a poor description. Most metals' empty p shells aren't projected on, so their neighbours' counts and shares take in part of that weight."]}, "run_times": {"this_property": ["Our DFT code, r²SCAN single point with density of states (8 atoms, 200 k-points, 1,870-point k-mesh for the density of states): 21 s on 16 vCPUs (Intel Xeon)."]}}